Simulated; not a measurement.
{"material": "amorphous Al₂O₃ on Ge", "family": "amorphous oxides melted in DFT on cubic channels", "design": {"channel": "Ge", "host": "Al", "guest": null, "share": 0.1, "nitrogen": 0}, "what": "one periodic stack of amorphous Al₂O₃ and Ge(001), with two interfaces", "formula": "Al60Ge88O106", "method": "A stack is periodic, with two abrupt interfaces on Ge(001), and has no native oxide, interlayer, hydrogen or fixed charge. The insulator has just enough extra anions to take the electrons of the faces' cut bonds. The insulator was first melted and quenched between the faces by the learned potential PET-MAD. It was melted again by Langevin dynamics in r²SCAN (420 eV, Γ point, steps of 3 fs, every mass set to 25 u), for 3.6 ps at 4500 K, and cooled over 8.1 ps. The channel was held as the potential had left it, and its outer three planes were freed below 1100 K. Then r²SCAN relaxed it for up to about eight steps at one k-point, with the channel's inner planes held, and lined up the two sides by the potentials at their atoms. The insulator's edges are medians over 6 cells of the glass alone, which PET-MAD quenched and r²SCAN relaxed. They are from PBE0 with 1/ε∞ of exact exchange, in one snapshot of PET-MAD's zero-point and 300 K vibrations. The channel's edges are HSE06's at r²SCAN's lattice, with the valence edge raised as spin–orbit coupling raises r²SCAN's. The code is our DFT code, but for the channel's lattice and spin–orbit shift and the glass's ε∞, which are VASP's.", "check_against_measurements": {"summary": "This method failed its check, on eight pairs whose measured values were already known, all by internal photoemission in one group. The insulator's conduction edge over the channel's valence edge was 0.46 eV off about its mean miss (root mean square), where 0.35 was asked. The same stacks gave about 0.6 without the DFT melt, and one value for every pair would give 0.22. The edge lay 0.4 eV too low on silicon, on average, with ZrO₂'s 0.9 eV too low, and 0.4 eV too high on Ge and GaAs. Barriers for holes weren't scored. The channel's gap, which the barrier for electrons subtracts, is unchecked, as are the density, the permittivity and the bonds.", "properties": {}}, "caveats": ["The channel's faces keep much of the shape that the potential gave them. In trials, about three quarters of silicon's bonds to the insulator outlasted the DFT melt, and a third of Ge's and GaAs's. A silica-rich glass may melt only in part, as half or more of a silica layer's bonds outlasted it too.", "A stack has a gap if r²SCAN gives it over 0.3 eV at its one k-point. The others are averaged in, and the mean is unsound if they are the majority.", "By our own rule, a cell is partly crystallised if its cations' strongest Bragg peak is over half a perfect crystal's. Glassy ones have 0.15 to 0.4 of it, and some lie between.", "The hybrid's gaps of these glasses can miss those of real films by about 2 eV either way. Silica's is 9.9 eV against a measured 8.9 (Afanas'ev and Stesmans, 2000)."], "against_photoemission": "In this design's mean, the insulator's conduction edge over the channel's valence edge is 0.40 eV above one group's measured value, and the barrier for holes is 0.80 eV above what follows from that group's gap of the insulator. Without the DFT melt, the insulator's conduction edge over the channel's valence edge is 0.47 eV above one group's measured value, and the barrier for holes is 0.73 eV above what follows from that group's gap of the insulator.", "this_stack": {"electron_barrier_ev": 2.222, "hole_barrier_ev": 4.41, "r2scan_gap_at_one_k_point_ev": 0.831}, "mean_of_all_stacks": {"electron_barrier_ev": 2.633, "hole_barrier_ev": 3.999, "percent_with_a_gap": 80.0}, "partly_crystallised": false, "strongest_bragg_peak_of_the_cations": 0.217, "mean_atom_of_the_channel_faces": {"bonds_to_insulator_anions": 2.062, "bonds_to_insulator_cations": 0.062, "bonds_along_the_face": 0.125, "share_with_under_four_bonds": 0.0}, "largest_force_left_ev_angstrom": 0.094, "without_the_dft_melt": {"electron_barrier_ev": 2.712, "hole_barrier_ev": 3.92}, "share_of_face_bonds_that_outlasted_the_dft_melt": 0.32, "share_of_insulator_bonds_that_outlasted_it": 0.11, "oxygen_oxygen_bonds": 0, "structure_from_learned_potential": {"lattice_angstrom": [[11.361, 0.0, 0.0], [0.0, 11.361, 0.0], [0.0, 0.0, 31.194]], "sites_fractional": [["Ge", 0.0066, 0.9709, 0.4554], ["Ge", 0.2716, 0.265, 0.4506], ["Ge", 0.012, 0.5119, 0.4463], ["Ge", 0.2335, 0.7034, 0.4574], ["Ge", 0.4946, 0.0215, 0.4537], ["Ge", 0.7271, 0.2063, 0.4627], ["Ge", 0.4804, 0.4732, 0.4613], ["Ge", 0.7796, 0.7799, 0.4645], ["Ge", 0.1286, 0.3729, 0.4065], ["Ge", 0.379, 0.1324, 0.4032], ["Ge", 0.1388, 0.8596, 0.41], ["Ge", 0.3793, 0.613, 0.4105], ["Ge", 0.6347, 0.3678, 0.4171], ["Ge", 0.8801, 0.1168, 0.4146], ["Ge", 0.6233, 0.8741, 0.417], ["Ge", 0.8696, 0.6362, 0.4111], ["Ge", 0.9971, 0.2459, 0.3659], ["Ge", 0.2507, 0.9986, 0.3644], ["Ge", 0.0004, 0.7505, 0.3642], ["Ge", 0.2522, 0.4981, 0.3628], ["Ge", 0.5086, 0.2591, 0.3639], ["Ge", 0.7489, 0.9964, 0.3674], ["Ge", 0.5027, 0.7495, 0.3677], ["Ge", 0.7484, 0.501, 0.3679], ["Ge", 0.125, 0.125, 0.3187], ["Ge", 0.375, 0.375, 0.3187], ["Ge", 0.125, 0.625, 0.3187], ["Ge", 0.375, 0.875, 0.3187], ["Ge", 0.625, 0.125, 0.3187], ["Ge", 0.875, 0.375, 0.3187], ["Ge", 0.625, 0.625, 0.3187], ["Ge", 0.875, 0.875, 0.3187], ["Ge", 0.0, 0.0, 0.2732], ["Ge", 0.25, 0.25, 0.2732], ["Ge", 0.0, 0.5, 0.2732], ["Ge", 0.25, 0.75, 0.2732], ["Ge", 0.5, 0.0, 0.2732], ["Ge", 0.75, 0.25, 0.2732], ["Ge", 0.5, 0.5, 0.2732], ["Ge", 0.75, 0.75, 0.2732], ["Ge", 0.125, 0.375, 0.2276], ["Ge", 0.375, 0.125, 0.2276], ["Ge", 0.125, 0.875, 0.2276], ["Ge", 0.375, 0.625, 0.2276], ["Ge", 0.625, 0.375, 0.2276], ["Ge", 0.875, 0.125, 0.2276], ["Ge", 0.625, 0.875, 0.2276], ["Ge", 0.875, 0.625, 0.2276], ["Ge", 0.0, 0.25, 0.1821], ["Ge", 0.25, 0.0, 0.1821], ["Ge", 0.0, 0.75, 0.1821], ["Ge", 0.25, 0.5, 0.1821], ["Ge", 0.5, 0.25, 0.1821], ["Ge", 0.75, 0.0, 0.1821], ["Ge", 0.5, 0.75, 0.1821], ["Ge", 0.75, 0.5, 0.1821], ["Ge", 0.125, 0.125, 0.1366], ["Ge", 0.375, 0.375, 0.1366], ["Ge", 0.125, 0.625, 0.1366], ["Ge", 0.375, 0.875, 0.1366], ["Ge", 0.625, 0.125, 0.1366], ["Ge", 0.875, 0.375, 0.1366], ["Ge", 0.625, 0.625, 0.1366], ["Ge", 0.875, 0.875, 0.1366], ["Ge", 0.0064, 0.001, 0.0886], ["Ge", 0.2548, 0.2447, 0.0907], ["Ge", 0.9985, 0.5032, 0.0916], ["Ge", 0.2517, 0.7486, 0.0895], ["Ge", 0.5033, 0.002, 0.0891], ["Ge", 0.7544, 0.2474, 0.0899], ["Ge", 0.4988, 0.5046, 0.092], ["Ge", 0.7504, 0.7523, 0.0895], ["Ge", 0.1279, 0.3756, 0.0515], ["Ge", 0.3826, 0.1278, 0.0422], ["Ge", 0.1396, 0.8802, 0.0423], ["Ge", 0.3843, 0.6309, 0.0444], ["Ge", 0.6287, 0.3843, 0.0497], ["Ge", 0.8854, 0.1291, 0.0426], ["Ge", 0.632, 0.8816, 0.0425], ["Ge", 0.8845, 0.6351, 0.0443], ["Ge", 0.9947, 0.2819, 0.0012], ["Ge", 0.2852, 0.9845, 0.9951], ["Ge", 0.0003, 0.7708, 0.9967], ["Ge", 0.2483, 0.5002, 0.0068], ["Ge", 0.5277, 0.25, 0.0017], ["Ge", 0.7845, 0.9826, 0.9985], ["Ge", 0.5029, 0.7607, 0.9963], ["Ge", 0.7351, 0.5243, 0.006], ["Al", 0.7988, 0.9049, 0.7019], ["O", 0.0081, 0.1172, 0.796], ["O", 0.8084, 0.4274, 0.5666], ["O", 0.7334, 0.505, 0.9481], ["Al", 0.4142, 0.8502, 0.9102], ["O", 0.8912, 0.8853, 0.4776], ["O", 0.0697, 0.7507, 0.8534], ["O", 0.2293, 0.0111, 0.5652], ["Al", 0.3485, 0.1126, 0.7025], ["O", 0.1811, 0.3735, 0.874], ["O", 0.6883, 0.806, 0.7378], ["O", 0.6683, 0.9026, 0.6685], ["Al", 0.0206, 0.1193, 0.8535], ["Al", 0.9324, 0.6665, 0.7174], ["Al", 0.3143, 0.3573, 0.5756], ["Al", 0.5289, 0.6859, 0.6203], ["Al", 0.0098, 0.221, 0.6026], ["O", 0.8428, 0.0072, 0.7437], ["O", 0.3829, 0.101, 0.6467], ["O", 0.882, 0.2897, 0.7295], ["O", 0.411, 0.7298, 0.867], ["Al", 0.5458, 0.2955, 0.7115], ["O", 0.3906, 0.6679, 0.5899], ["O", 0.7931, 0.6075, 0.7335], ["O", 0.6084, 0.7989, 0.5929], ["O", 0.8632, 0.4668, 0.8757], ["O", 0.0373, 0.744, 0.9383], ["O", 0.908, 0.7978, 0.6929], ["O", 0.5467, 0.2754, 0.9439], ["Al", 0.2764, 0.1053, 0.6065], ["O", 0.0424, 0.4816, 0.9191], ["O", 0.231, 0.3876, 0.6236], ["Al", 0.7485, 0.2782, 0.5641], ["Al", 0.3912, 0.5743, 0.8784], ["O", 0.6567, 0.3701, 0.8667], ["O", 0.1117, 0.6126, 0.4711], ["Al", 0.9988, 0.8386, 0.894], ["O", 0.7424, 0.7376, 0.5163], ["O", 0.273, 0.4174, 0.959], ["O", 0.2413, 0.8252, 0.6394], ["O", 0.3763, 0.3625, 0.4745], ["O", 0.9946, 0.5195, 0.7104], ["O", 0.6533, 0.144, 0.8851], ["O", 0.0419, 0.6801, 0.762], ["Al", 0.0734, 0.507, 0.7622], ["Al", 0.5009, 0.1988, 0.613], ["O", 0.5558, 0.1153, 0.8079], ["Al", 0.8364, 0.1412, 0.7096], ["O", 0.5975, 0.7468, 0.8121], ["O", 0.3194, 0.9703, 0.7169], ["Al", 0.7225, 0.5066, 0.8533], ["O", 0.5525, 0.3286, 0.7837], ["O", 0.6259, 0.6497, 0.6678], ["Al", 0.4433, 0.2221, 0.7941], ["O", 0.4955, 0.3025, 0.6572], ["Al", 0.5632, 0.0396, 0.8579], ["Al", 0.9443, 0.4273, 0.5378], ["Al", 0.664, 0.21, 0.7797], ["O", 0.6515, 0.1544, 0.9968], ["O", 0.6694, 0.9261, 0.8602], ["O", 0.8425, 0.209, 0.6], ["Al", 0.6997, 0.5385, 0.6956], ["Al", 0.1311, 0.4758, 0.5877], ["O", 0.7865, 0.2396, 0.5124], ["O", 0.3436, 0.5765, 0.6647], ["O", 0.2311, 0.2232, 0.7089], ["O", 0.9373, 0.424, 0.4832], ["O", 0.4178, 0.2717, 0.8614], ["O", 0.2328, 0.0596, 0.9509], ["O", 0.2691, 0.7306, 0.72], ["Al", 0.7767, 0.5371, 0.6058], ["O", 0.0465, 0.3402, 0.5688], ["Al", 0.1028, 0.1985, 0.6803], ["O", 0.847, 0.6754, 0.5974], ["O", 0.13, 0.6163, 0.6164], ["O", 0.4681, 0.6193, 0.7544], ["Al", 0.7156, 0.7763, 0.8537], ["Al", 0.8513, 0.0528, 0.6082], ["O", 0.7544, 0.0282, 0.9444], ["Al", 0.5447, 0.4859, 0.7774], ["O", 0.0668, 0.2553, 0.9518], ["O", 0.4474, 0.9852, 0.8868], ["Al", 0.0189, 0.4289, 0.8614], ["O", 0.627, 0.5644, 0.594], ["O", 0.3705, 0.4089, 0.7145], ["O", 0.9829, 0.284, 0.8454], ["O", 0.614, 0.628, 0.991], ["O", 0.0028, 0.3024, 0.6558], ["O", 0.052, 0.9818, 0.8877], ["O", 0.9902, 0.065, 0.5827], ["O", 0.6005, 0.3052, 0.574], ["O", 0.3835, 0.9852, 0.4907], ["Al", 0.5959, 0.7865, 0.6941], ["O", 0.8924, 0.8768, 0.9818], ["Al", 0.4478, 0.6925, 0.8085], ["Al", 0.6375, 0.9418, 0.6155], ["Al", 0.7114, 0.6883, 0.7757], ["O", 0.019, 0.5285, 0.8174], ["O", 0.3062, 0.7092, 0.5065], ["Al", 0.2651, 0.264, 0.8497], ["O", 0.1567, 0.6134, 0.9857], ["O", 0.4886, 0.5201, 0.5196], ["O", 0.6842, 0.6404, 0.8828], ["O", 0.2955, 0.2716, 0.7942], ["O", 0.1866, 0.1355, 0.8637], ["O", 0.8687, 0.1001, 0.8681], ["Al", 0.1806, 0.7825, 0.7616], ["Al", 0.2035, 0.0132, 0.8993], ["O", 0.8287, 0.721, 0.8143], ["O", 0.6787, 0.1963, 0.7234], ["O", 0.803, 0.4724, 0.6586], ["O", 0.6062, 0.1125, 0.4778], ["Al", 0.0796, 0.9569, 0.5595], ["O", 0.2246, 0.5106, 0.7549], ["Al", 0.6844, 0.1769, 0.9409], ["O", 0.4405, 0.5353, 0.8264], ["O", 0.2506, 0.4789, 0.5476], ["Al", 0.2433, 0.3458, 0.7468], ["O", 0.2393, 0.6153, 0.8924], ["O", 0.8027, 0.2715, 0.9226], ["Al", 0.323, 0.848, 0.6849], ["O", 0.7782, 0.9317, 0.5865], ["O", 0.0799, 0.3484, 0.7647], ["Al", 0.5528, 0.4514, 0.5678], ["O", 0.3863, 0.8786, 0.9717], ["O", 0.6052, 0.4428, 0.7209], ["Al", 0.8549, 0.4162, 0.9317], ["Al", 0.7545, 0.7836, 0.5693], ["Al", 0.9782, 0.6806, 0.8153], ["O", 0.029, 0.8199, 0.5678], ["Al", 0.7802, 0.238, 0.8652], ["Al", 0.3546, 0.5989, 0.5405], ["Al", 0.1542, 0.3643, 0.9298], ["O", 0.4484, 0.1863, 0.7362], ["O", 0.1448, 0.1578, 0.6279], ["O", 0.5965, 0.0828, 0.6055], ["O", 0.8312, 0.0477, 0.6636], ["O", 0.0138, 0.5522, 0.5569], ["O", 0.2544, 0.8658, 0.8953], ["O", 0.4289, 0.4386, 0.5987], ["Al", 0.2362, 0.7493, 0.8586], ["O", 0.848, 0.8407, 0.8872], ["O", 0.8976, 0.4001, 0.987], ["Al", 0.9199, 0.3945, 0.6891], ["O", 0.0942, 0.9027, 0.7678], ["O", 0.4621, 0.7911, 0.6666], ["O", 0.5195, 0.746, 0.9377], ["Al", 0.6081, 0.6062, 0.932], ["O", 0.2254, 0.1915, 0.4965], ["Al", 0.0021, 0.014, 0.7542], ["Al", 0.7879, 0.9859, 0.8907], ["Al", 0.1239, 0.6128, 0.9314], ["Al", 0.2694, 0.6798, 0.6288], ["Al", 0.3711, 0.4201, 0.6548], ["Al", 0.3368, 0.5807, 0.7228], ["Al", 0.0075, 0.6833, 0.5863], ["Al", 0.5219, 0.3486, 0.8938], ["O", 0.1033, 0.9855, 0.5017], ["O", 0.4923, 0.5024, 0.9122], ["O", 0.0129, 0.108, 0.7096], ["O", 0.6798, 0.5382, 0.8], ["O", 0.7917, 0.247, 0.8068], ["O", 0.3659, 0.2128, 0.5778], ["Al", 0.2541, 0.0463, 0.5102], ["O", 0.2815, 0.7459, 0.8042], ["Al", 0.9523, 0.2629, 0.785]]}, "structure_after_r2scan_melt": {"lattice_angstrom": [[11.361, 0.0, 0.0], [0.0, 11.361, 0.0], [0.0, 0.0, 31.194]], "sites_fractional": [["Ge", 0.9869, 0.9562, 0.4534], ["Ge", 0.2776, 0.2858, 0.4523], ["Ge", 0.028, 0.5576, 0.4594], ["Ge", 0.2025, 0.7006, 0.4502], ["Ge", 0.4952, 0.0088, 0.452], ["Ge", 0.7276, 0.2135, 0.4606], ["Ge", 0.4881, 0.4823, 0.4478], ["Ge", 0.7553, 0.771, 0.4616], ["Ge", 0.1161, 0.3862, 0.4158], ["Ge", 0.3704, 0.1345, 0.407], ["Ge", 0.1205, 0.8564, 0.4049], ["Ge", 0.3662, 0.6203, 0.4078], ["Ge", 0.6281, 0.3604, 0.4105], ["Ge", 0.8782, 0.1136, 0.4138], ["Ge", 0.6215, 0.8737, 0.4128], ["Ge", 0.8665, 0.6285, 0.4136], ["Ge", 0.0024, 0.2509, 0.3671], ["Ge", 0.2481, 0.9935, 0.3643], ["Ge", 0.99, 0.744, 0.3614], ["Ge", 0.243, 0.4952, 0.3643], ["Ge", 0.5006, 0.248, 0.3622], ["Ge", 0.7476, 0.9954, 0.3659], ["Ge", 0.497, 0.7505, 0.365], ["Ge", 0.7508, 0.4951, 0.3667], ["Ge", 0.125, 0.125, 0.3187], ["Ge", 0.375, 0.375, 0.3187], ["Ge", 0.125, 0.625, 0.3187], ["Ge", 0.375, 0.875, 0.3187], ["Ge", 0.625, 0.125, 0.3187], ["Ge", 0.875, 0.375, 0.3187], ["Ge", 0.625, 0.625, 0.3187], ["Ge", 0.875, 0.875, 0.3187], ["Ge", 0.0, 0.0, 0.2732], ["Ge", 0.25, 0.25, 0.2732], ["Ge", 0.0, 0.5, 0.2732], ["Ge", 0.25, 0.75, 0.2732], ["Ge", 0.5, 0.0, 0.2732], ["Ge", 0.75, 0.25, 0.2732], ["Ge", 0.5, 0.5, 0.2732], ["Ge", 0.75, 0.75, 0.2732], ["Ge", 0.125, 0.375, 0.2276], ["Ge", 0.375, 0.125, 0.2276], ["Ge", 0.125, 0.875, 0.2276], ["Ge", 0.375, 0.625, 0.2276], ["Ge", 0.625, 0.375, 0.2276], ["Ge", 0.875, 0.125, 0.2276], ["Ge", 0.625, 0.875, 0.2276], ["Ge", 0.875, 0.625, 0.2276], ["Ge", 0.0, 0.25, 0.1821], ["Ge", 0.25, 0.0, 0.1821], ["Ge", 0.0, 0.75, 0.1821], ["Ge", 0.25, 0.5, 0.1821], ["Ge", 0.5, 0.25, 0.1821], ["Ge", 0.75, 0.0, 0.1821], ["Ge", 0.5, 0.75, 0.1821], ["Ge", 0.75, 0.5, 0.1821], ["Ge", 0.125, 0.125, 0.1366], ["Ge", 0.375, 0.375, 0.1366], ["Ge", 0.125, 0.625, 0.1366], ["Ge", 0.375, 0.875, 0.1366], ["Ge", 0.625, 0.125, 0.1366], ["Ge", 0.875, 0.375, 0.1366], ["Ge", 0.625, 0.625, 0.1366], ["Ge", 0.875, 0.875, 0.1366], ["Ge", 0.0003, 0.9939, 0.0918], ["Ge", 0.2428, 0.2463, 0.0889], ["Ge", 0.0018, 0.5033, 0.0884], ["Ge", 0.2501, 0.7481, 0.0888], ["Ge", 0.5025, 0.0001, 0.0892], ["Ge", 0.7457, 0.2544, 0.0901], ["Ge", 0.5022, 0.5008, 0.0921], ["Ge", 0.7569, 0.7423, 0.0885], ["Ge", 0.1323, 0.3837, 0.0436], ["Ge", 0.3723, 0.1246, 0.0431], ["Ge", 0.1354, 0.8878, 0.0454], ["Ge", 0.3944, 0.6328, 0.0468], ["Ge", 0.6277, 0.3857, 0.0443], ["Ge", 0.8673, 0.1128, 0.0491], ["Ge", 0.6326, 0.8789, 0.0463], ["Ge", 0.8931, 0.6322, 0.0385], ["Ge", 0.9862, 0.301, 0.991], ["Ge", 0.2799, 0.9757, 0.9955], ["Ge", 0.0014, 0.7926, 0.9963], ["Ge", 0.2733, 0.5058, 0.0058], ["Ge", 0.5101, 0.2419, 0.0027], ["Ge", 0.7683, 0.9851, 0.998], ["Ge", 0.5106, 0.7628, 0.9995], ["Ge", 0.7577, 0.5052, 0.9979], ["Al", 0.4271, 0.9562, 0.8687], ["O", 0.3057, 0.3359, 0.7192], ["O", 0.5647, 0.6424, 0.605], ["O", 0.2139, 0.2435, 0.9164], ["Al", 0.3948, 0.142, 0.8219], ["O", 0.8719, 0.8686, 0.4761], ["O", 0.1304, 0.9408, 0.8717], ["O", 0.3787, 0.3908, 0.4751], ["Al", 0.2502, 0.5237, 0.7476], ["O", 0.9965, 0.177, 0.0261], ["O", 0.6925, 0.9654, 0.8006], ["O", 0.0892, 0.5179, 0.7441], ["Al", 0.6044, 0.1259, 0.933], ["Al", 0.9867, 0.1168, 0.7496], ["Al", 0.3763, 0.4235, 0.6802], ["Al", 0.3645, 0.4443, 0.576], ["Al", 0.8974, 0.2313, 0.5532], ["O", 0.9185, 0.7971, 0.6662], ["O", 0.719, 0.0114, 0.6545], ["O", 0.1543, 0.0947, 0.7383], ["O", 0.3441, 0.8294, 0.8887], ["Al", 0.2342, 0.6108, 0.6393], ["O", 0.3325, 0.9123, 0.7237], ["O", 0.9921, 0.9566, 0.6114], ["O", 0.7188, 0.6464, 0.6696], ["O", 0.7172, 0.9956, 0.9431], ["O", 0.7559, 0.5149, 0.9369], ["O", 0.4225, 0.1351, 0.7495], ["O", 0.1777, 0.6072, 0.983], ["Al", 0.9989, 0.5621, 0.6449], ["O", 0.9103, 0.8619, 0.8469], ["O", 0.1179, 0.4847, 0.6239], ["Al", 0.6453, 0.1113, 0.5402], ["Al", 0.1947, 0.0846, 0.8966], ["O", 0.5135, 0.2239, 0.8336], ["O", 0.2458, 0.7454, 0.501], ["Al", 0.7969, 0.0666, 0.8185], ["O", 0.3162, 0.582, 0.5918], ["O", 0.0697, 0.7738, 0.9431], ["O", 0.429, 0.991, 0.8104], ["O", 0.245, 0.1938, 0.4956], ["O", 0.7261, 0.1462, 0.7352], ["O", 0.8357, 0.4313, 0.7745], ["O", 0.5562, 0.834, 0.8599], ["Al", 0.9214, 0.8411, 0.7237], ["Al", 0.5655, 0.0302, 0.6623], ["O", 0.5463, 0.1853, 0.67], ["Al", 0.6123, 0.5434, 0.6457], ["O", 0.7577, 0.8402, 0.7244], ["O", 0.0488, 0.6488, 0.8172], ["Al", 0.8334, 0.7363, 0.8559], ["O", 0.2501, 0.6794, 0.7615], ["O", 0.8897, 0.6074, 0.6044], ["Al", 0.1875, 0.832, 0.905], ["O", 0.5172, 0.4889, 0.6856], ["Al", 0.2635, 0.3624, 0.8365], ["Al", 0.1015, 0.362, 0.5924], ["Al", 0.7451, 0.997, 0.7159], ["O", 0.4684, 0.2295, 0.9441], ["O", 0.3444, 0.4225, 0.9656], ["O", 0.093, 0.9721, 0.4931], ["Al", 0.3713, 0.8101, 0.5181], ["Al", 0.8864, 0.5176, 0.5561], ["O", 0.587, 0.5679, 0.4778], ["O", 0.4704, 0.7041, 0.5367], ["O", 0.5738, 0.9941, 0.7184], ["O", 0.0301, 0.1556, 0.5432], ["O", 0.3769, 0.8553, 0.9916], ["O", 0.3841, 0.3928, 0.873], ["O", 0.2456, 0.488, 0.8057], ["Al", 0.593, 0.608, 0.5318], ["O", 0.925, 0.4844, 0.6845], ["Al", 0.5692, 0.1862, 0.7276], ["O", 0.7639, 0.8381, 0.6006], ["O", 0.3569, 0.8536, 0.5732], ["O", 0.4422, 0.9579, 0.6418], ["Al", 0.1059, 0.6195, 0.9354], ["Al", 0.3344, 0.8695, 0.6675], ["O", 0.8462, 0.3635, 0.9953], ["Al", 0.6265, 0.8281, 0.8079], ["O", 0.2175, 0.9837, 0.943], ["O", 0.3316, 0.085, 0.8697], ["Al", 0.8507, 0.2058, 0.9003], ["O", 0.5029, 0.4615, 0.5503], ["O", 0.0999, 0.692, 0.6413], ["O", 0.7527, 0.2209, 0.8133], ["O", 0.639, 0.6376, 0.9885], ["O", 0.0679, 0.1458, 0.8696], ["O", 0.1348, 0.4094, 0.8647], ["O", 0.1787, 0.9176, 0.6665], ["O", 0.6049, 0.2373, 0.571], ["O", 0.5566, 0.9842, 0.5626], ["Al", 0.8244, 0.998, 0.6098], ["O", 0.8851, 0.8868, 0.9839], ["Al", 0.6447, 0.2824, 0.8476], ["Al", 0.1555, 0.0891, 0.5178], ["Al", 0.6431, 0.884, 0.9114], ["O", 0.001, 0.5146, 0.9272], ["O", 0.4126, 0.935, 0.4904], ["Al", 0.1443, 0.5629, 0.8444], ["O", 0.186, 0.6583, 0.8888], ["O", 0.61, 0.1066, 0.4836], ["O", 0.5452, 0.7797, 0.9394], ["O", 0.6296, 0.4453, 0.8343], ["O", 0.6157, 0.3321, 0.7453], ["O", 0.8497, 0.0707, 0.8732], ["Al", 0.7755, 0.2843, 0.7617], ["Al", 0.065, 0.2901, 0.893], ["O", 0.8393, 0.572, 0.8555], ["O", 0.1281, 0.2192, 0.6183], ["O", 0.673, 0.5782, 0.7536], ["O", 0.7767, 0.2394, 0.5166], ["Al", 0.2819, 0.206, 0.7468], ["O", 0.4304, 0.6376, 0.8363], ["Al", 0.5602, 0.4783, 0.7409], ["O", 0.6925, 0.229, 0.9012], ["O", 0.7329, 0.5029, 0.5466], ["Al", 0.3984, 0.6757, 0.7825], ["O", 0.9434, 0.0601, 0.7987], ["O", 0.938, 0.2644, 0.7405], ["Al", 0.4574, 0.9518, 0.7564], ["O", 0.7652, 0.0144, 0.5542], ["O", 0.9119, 0.6892, 0.7423], ["Al", 0.6348, 0.3915, 0.5651], ["O", 0.6238, 0.1429, 0.9894], ["O", 0.3471, 0.7314, 0.6466], ["Al", 0.7488, 0.5448, 0.8071], ["Al", 0.6815, 0.8781, 0.5548], ["Al", 0.0557, 0.8413, 0.6432], ["O", 0.9122, 0.0024, 0.7177], ["Al", 0.7597, 0.6812, 0.7254], ["Al", 0.4056, 0.9974, 0.5846], ["Al", 0.3501, 0.3175, 0.9256], ["O", 0.953, 0.3736, 0.5705], ["O", 0.3964, 0.3682, 0.6275], ["O", 0.689, 0.7576, 0.5169], ["O", 0.2433, 0.3463, 0.566], ["O", 0.9794, 0.5564, 0.5136], ["O", 0.5012, 0.7984, 0.7729], ["O", 0.6327, 0.4003, 0.6222], ["Al", 0.4617, 0.7227, 0.8859], ["O", 0.7406, 0.7575, 0.9029], ["O", 0.9739, 0.2257, 0.9398], ["Al", 0.811, 0.7247, 0.6334], ["O", 0.7281, 0.7101, 0.8129], ["O", 0.4265, 0.5336, 0.7599], ["O", 0.5425, 0.0118, 0.9022], ["Al", 0.6573, 0.6434, 0.9321], ["O", 0.2329, 0.0622, 0.5682], ["Al", 0.1769, 0.9425, 0.7238], ["Al", 0.9878, 0.9958, 0.8545], ["Al", 0.8742, 0.4821, 0.8994], ["Al", 0.4197, 0.7039, 0.5935], ["Al", 0.0701, 0.6769, 0.7643], ["Al", 0.2689, 0.2034, 0.5892], ["Al", 0.0403, 0.1014, 0.5981], ["Al", 0.4919, 0.5011, 0.8578], ["O", 0.8853, 0.1484, 0.6022], ["O", 0.5343, 0.5872, 0.9019], ["O", 0.2721, 0.5351, 0.687], ["O", 0.0743, 0.837, 0.7419], ["O", 0.9041, 0.3387, 0.8781], ["O", 0.4111, 0.1545, 0.6004], ["Al", 0.5209, 0.267, 0.6225], ["O", 0.2762, 0.2369, 0.8031], ["Al", 0.9576, 0.4324, 0.7353]]}, "structure_after_r2scan": {"lattice_angstrom": [[11.361, 0.0, 0.0], [0.0, 11.361, 0.0], [0.0, 0.0, 31.194]], "sites_fractional": [["Ge", 0.9814, 0.9591, 0.4463], ["Ge", 0.2861, 0.2845, 0.4588], ["Ge", 0.0354, 0.5646, 0.4604], ["Ge", 0.2018, 0.7117, 0.4514], ["Ge", 0.5067, 0.0174, 0.4529], ["Ge", 0.732, 0.2241, 0.4599], ["Ge", 0.4905, 0.4915, 0.4503], ["Ge", 0.761, 0.7743, 0.4626], ["Ge", 0.1214, 0.3866, 0.4196], ["Ge", 0.3726, 0.1357, 0.4097], ["Ge", 0.1185, 0.8567, 0.402], ["Ge", 0.3655, 0.6239, 0.4098], ["Ge", 0.6246, 0.368, 0.4109], ["Ge", 0.8756, 0.1212, 0.4126], ["Ge", 0.6248, 0.8753, 0.4123], ["Ge", 0.8701, 0.627, 0.4151], ["Ge", 0.0026, 0.2548, 0.3684], ["Ge", 0.2481, 0.9986, 0.3649], ["Ge", 0.9874, 0.7389, 0.3608], ["Ge", 0.2452, 0.4957, 0.365], ["Ge", 0.5015, 0.2484, 0.3629], ["Ge", 0.7486, 0.9998, 0.365], ["Ge", 0.497, 0.7493, 0.3659], ["Ge", 0.7514, 0.4985, 0.3667], ["Ge", 0.125, 0.125, 0.3187], ["Ge", 0.375, 0.375, 0.3187], ["Ge", 0.125, 0.625, 0.3187], ["Ge", 0.375, 0.875, 0.3187], ["Ge", 0.625, 0.125, 0.3187], ["Ge", 0.875, 0.375, 0.3187], ["Ge", 0.625, 0.625, 0.3187], ["Ge", 0.875, 0.875, 0.3187], ["Ge", 0.0, 0.0, 0.2732], ["Ge", 0.25, 0.25, 0.2732], ["Ge", 0.0, 0.5, 0.2732], ["Ge", 0.25, 0.75, 0.2732], ["Ge", 0.5, 0.0, 0.2732], ["Ge", 0.75, 0.25, 0.2732], ["Ge", 0.5, 0.5, 0.2732], ["Ge", 0.75, 0.75, 0.2732], ["Ge", 0.125, 0.375, 0.2276], ["Ge", 0.375, 0.125, 0.2276], ["Ge", 0.125, 0.875, 0.2276], ["Ge", 0.375, 0.625, 0.2276], ["Ge", 0.625, 0.375, 0.2276], ["Ge", 0.875, 0.125, 0.2276], ["Ge", 0.625, 0.875, 0.2276], ["Ge", 0.875, 0.625, 0.2276], ["Ge", 0.0, 0.25, 0.1821], ["Ge", 0.25, 0.0, 0.1821], ["Ge", 0.0, 0.75, 0.1821], ["Ge", 0.25, 0.5, 0.1821], ["Ge", 0.5, 0.25, 0.1821], ["Ge", 0.75, 0.0, 0.1821], ["Ge", 0.5, 0.75, 0.1821], ["Ge", 0.75, 0.5, 0.1821], ["Ge", 0.125, 0.125, 0.1366], ["Ge", 0.375, 0.375, 0.1366], ["Ge", 0.125, 0.625, 0.1366], ["Ge", 0.375, 0.875, 0.1366], ["Ge", 0.625, 0.125, 0.1366], ["Ge", 0.875, 0.375, 0.1366], ["Ge", 0.625, 0.625, 0.1366], ["Ge", 0.875, 0.875, 0.1366], ["Ge", 0.0006, 0.9969, 0.0929], ["Ge", 0.2448, 0.2492, 0.0888], ["Ge", 0.9995, 0.5061, 0.089], ["Ge", 0.2531, 0.7493, 0.0903], ["Ge", 0.4993, 0.0039, 0.0897], ["Ge", 0.7446, 0.2553, 0.0893], ["Ge", 0.5026, 0.5026, 0.0923], ["Ge", 0.7536, 0.7496, 0.0885], ["Ge", 0.1351, 0.3912, 0.044], ["Ge", 0.3724, 0.1278, 0.0423], ["Ge", 0.1369, 0.8866, 0.0469], ["Ge", 0.3967, 0.6382, 0.0477], ["Ge", 0.6259, 0.3913, 0.0434], ["Ge", 0.8704, 0.1169, 0.049], ["Ge", 0.6328, 0.8848, 0.0455], ["Ge", 0.8886, 0.6373, 0.0392], ["Ge", 0.9914, 0.3089, 0.9918], ["Ge", 0.2801, 0.9736, 0.9964], ["Ge", 0.0032, 0.797, 0.997], ["Ge", 0.2794, 0.5075, 0.0067], ["Ge", 0.5126, 0.2479, 0.0021], ["Ge", 0.7706, 0.9885, 0.9982], ["Ge", 0.5134, 0.7664, 0.999], ["Ge", 0.7627, 0.5041, 0.9975], ["Al", 0.4358, 0.9683, 0.8681], ["O", 0.3147, 0.3521, 0.7207], ["O", 0.5741, 0.6543, 0.603], ["O", 0.2235, 0.2562, 0.9163], ["Al", 0.4059, 0.1559, 0.8225], ["O", 0.8736, 0.8787, 0.4768], ["O", 0.1363, 0.9534, 0.8721], ["O", 0.3919, 0.3881, 0.4781], ["Al", 0.2613, 0.5363, 0.7476], ["O", 0.9964, 0.1829, 0.0255], ["O", 0.7022, 0.9817, 0.7999], ["O", 0.0989, 0.5335, 0.7444], ["Al", 0.6113, 0.1391, 0.9327], ["Al", 0.9949, 0.1323, 0.7495], ["Al", 0.381, 0.4364, 0.6795], ["Al", 0.3737, 0.4575, 0.5767], ["Al", 0.9008, 0.2454, 0.5539], ["O", 0.9268, 0.8132, 0.6663], ["O", 0.7321, 0.0256, 0.6558], ["O", 0.1611, 0.1131, 0.7394], ["O", 0.3512, 0.8442, 0.8881], ["Al", 0.2445, 0.628, 0.6406], ["O", 0.3406, 0.9328, 0.7228], ["O", 0.9972, 0.9703, 0.611], ["O", 0.7289, 0.6566, 0.6698], ["O", 0.7254, 0.0067, 0.9433], ["O", 0.7606, 0.5283, 0.938], ["O", 0.4338, 0.1535, 0.7499], ["O", 0.197, 0.6118, 0.9797], ["Al", 0.0088, 0.5773, 0.6461], ["O", 0.9184, 0.8764, 0.8495], ["O", 0.1276, 0.5011, 0.6236], ["Al", 0.6613, 0.1241, 0.5411], ["Al", 0.203, 0.095, 0.8966], ["O", 0.5247, 0.239, 0.8338], ["O", 0.2435, 0.7675, 0.5011], ["Al", 0.8029, 0.0839, 0.8198], ["O", 0.3287, 0.5962, 0.5934], ["O", 0.0781, 0.7839, 0.9444], ["O", 0.4366, 0.0041, 0.8103], ["O", 0.2566, 0.1977, 0.5071], ["O", 0.7303, 0.1645, 0.7345], ["O", 0.8423, 0.4525, 0.7743], ["O", 0.5636, 0.8475, 0.8596], ["Al", 0.9292, 0.855, 0.724], ["Al", 0.5796, 0.0418, 0.664], ["O", 0.5497, 0.1962, 0.669], ["Al", 0.6211, 0.5567, 0.6445], ["O", 0.7664, 0.8523, 0.7263], ["O", 0.0555, 0.6639, 0.817], ["Al", 0.8416, 0.7497, 0.8575], ["O", 0.258, 0.6958, 0.7619], ["O", 0.9022, 0.6231, 0.6052], ["Al", 0.195, 0.8415, 0.9042], ["O", 0.5248, 0.5044, 0.6854], ["Al", 0.2705, 0.3785, 0.8374], ["Al", 0.1113, 0.3809, 0.5911], ["Al", 0.7536, 0.0117, 0.7184], ["O", 0.4806, 0.2422, 0.943], ["O", 0.357, 0.42, 0.9701], ["O", 0.1019, 0.9913, 0.4793], ["Al", 0.3736, 0.825, 0.5193], ["Al", 0.8921, 0.5328, 0.5567], ["O", 0.593, 0.5739, 0.4798], ["O", 0.4694, 0.7127, 0.5361], ["O", 0.5822, 0.0066, 0.7189], ["O", 0.0203, 0.1665, 0.5352], ["O", 0.376, 0.8543, 0.9892], ["O", 0.3898, 0.4087, 0.8746], ["O", 0.2541, 0.5028, 0.806], ["Al", 0.5952, 0.6179, 0.5344], ["O", 0.9341, 0.4999, 0.6845], ["Al", 0.5763, 0.2049, 0.7283], ["O", 0.7733, 0.852, 0.6013], ["O", 0.3666, 0.8697, 0.5746], ["O", 0.4545, 0.9751, 0.6419], ["Al", 0.1139, 0.6314, 0.9352], ["Al", 0.3406, 0.8898, 0.6668], ["O", 0.8472, 0.3651, 0.9919], ["Al", 0.636, 0.8434, 0.8079], ["O", 0.2238, 0.9929, 0.9431], ["O", 0.3416, 0.0964, 0.8708], ["Al", 0.8569, 0.2206, 0.9024], ["O", 0.5118, 0.4682, 0.5512], ["O", 0.1105, 0.7087, 0.6432], ["O", 0.7627, 0.238, 0.8133], ["O", 0.6378, 0.648, 0.9892], ["O", 0.0779, 0.1585, 0.8689], ["O", 0.1397, 0.422, 0.8648], ["O", 0.1858, 0.9321, 0.6666], ["O", 0.6142, 0.245, 0.5734], ["O", 0.5754, 0.9946, 0.5623], ["Al", 0.8367, 0.0137, 0.6102], ["O", 0.8876, 0.8901, 0.9832], ["Al", 0.6544, 0.299, 0.8477], ["Al", 0.1431, 0.0922, 0.5148], ["Al", 0.6484, 0.8974, 0.9113], ["O", 0.0045, 0.532, 0.9291], ["O", 0.4253, 0.9502, 0.4934], ["Al", 0.152, 0.5768, 0.8439], ["O", 0.1927, 0.6712, 0.8884], ["O", 0.6191, 0.1185, 0.484], ["O", 0.5492, 0.7941, 0.9393], ["O", 0.637, 0.4597, 0.8358], ["O", 0.6232, 0.3499, 0.7454], ["O", 0.8589, 0.0886, 0.8733], ["Al", 0.7858, 0.3018, 0.7613], ["Al", 0.0734, 0.3009, 0.8937], ["O", 0.8466, 0.5868, 0.8568], ["O", 0.1379, 0.2364, 0.6092], ["O", 0.6787, 0.5938, 0.7544], ["O", 0.7759, 0.2504, 0.5179], ["Al", 0.2902, 0.2213, 0.7482], ["O", 0.4373, 0.6505, 0.8368], ["Al", 0.5673, 0.4955, 0.74], ["O", 0.6994, 0.2439, 0.9009], ["O", 0.7375, 0.5164, 0.5486], ["Al", 0.4059, 0.6918, 0.7826], ["O", 0.9526, 0.0755, 0.7995], ["O", 0.9463, 0.282, 0.7418], ["Al", 0.4656, 0.9669, 0.7563], ["O", 0.7816, 0.0271, 0.5535], ["O", 0.9209, 0.7017, 0.7426], ["Al", 0.6459, 0.4011, 0.5666], ["O", 0.6288, 0.1489, 0.9897], ["O", 0.3576, 0.75, 0.6466], ["Al", 0.757, 0.5593, 0.8083], ["Al", 0.7005, 0.8905, 0.554], ["Al", 0.0628, 0.8575, 0.6427], ["O", 0.9193, 0.018, 0.7188], ["Al", 0.7691, 0.6929, 0.7259], ["Al", 0.4322, 0.0067, 0.5851], ["Al", 0.3588, 0.3291, 0.9256], ["O", 0.9599, 0.3889, 0.5689], ["O", 0.4041, 0.3773, 0.6272], ["O", 0.6983, 0.7657, 0.5186], ["O", 0.2508, 0.3716, 0.5622], ["O", 0.9762, 0.5719, 0.5129], ["O", 0.509, 0.8137, 0.7726], ["O", 0.6403, 0.4119, 0.6228], ["Al", 0.4681, 0.7385, 0.8858], ["O", 0.748, 0.7689, 0.9047], ["O", 0.9846, 0.2358, 0.9402], ["Al", 0.8204, 0.7374, 0.6334], ["O", 0.7351, 0.7253, 0.8142], ["O", 0.4336, 0.5504, 0.7591], ["O", 0.5493, 0.0246, 0.9017], ["Al", 0.6629, 0.6572, 0.9334], ["O", 0.1961, 0.0626, 0.5671], ["Al", 0.185, 0.9591, 0.7244], ["Al", 0.9974, 0.0121, 0.8542], ["Al", 0.8806, 0.4961, 0.9009], ["Al", 0.4294, 0.7207, 0.5937], ["Al", 0.0807, 0.6917, 0.7638], ["Al", 0.2666, 0.2105, 0.5707], ["Al", 0.0538, 0.1103, 0.5927], ["Al", 0.5, 0.5163, 0.8585], ["O", 0.8986, 0.1638, 0.6028], ["O", 0.5408, 0.6024, 0.9027], ["O", 0.2835, 0.5518, 0.6874], ["O", 0.0829, 0.8522, 0.7414], ["O", 0.9117, 0.3535, 0.8807], ["O", 0.4059, 0.1624, 0.5901], ["Al", 0.5247, 0.2755, 0.6209], ["O", 0.2864, 0.2515, 0.8046], ["Al", 0.9662, 0.4508, 0.736]]}, "definitions": "The barrier for holes is the channel's valence edge less the insulator's, and that for electrons is the insulator's conduction edge less the channel's. By our own rule, the glass's valence edge passes over one filled level for every 20 anions, which in oxides usually puts it 0.2 to 0.7 eV under the highest, and with nitrogen can put it further. Its conduction edge passes over up to as many empty levels that are spread over fewer than ten atoms.", "run_times": ["r²SCAN and HSE06 on the channel's crystal in our DFT code (8 atoms): 44 s on 16 vCPUs (Intel Xeon).", "melt, quench and vibrations of the glass with PET-MAD, 6 runs (125 atoms): 1,840 to 2,189 s each on 4 vCPUs (Intel Xeon).", "r²SCAN relaxation of the glass in our DFT code, 6 runs (125 atoms): 111 to 282 s each on 16 vCPUs (AMD EPYC, Intel Xeon).", "levels of the glass in our DFT code, once with HSE06 and twice with dielectric-dependent PBE0, 6 runs (125 atoms): 141 to 354 s each on 16 vCPUs (AMD EPYC, Intel Xeon).", "melt and quench of the insulator on the channel with PET-MAD, 10 runs (254 atoms): 666 to 2,299 s each on 16 vCPUs (AMD EPYC, Intel Xeon).", "r²SCAN dynamics of the stack in our DFT code, 390 runs (254 atoms): 578 to 5,169 s each on 16 vCPUs (AMD EPYC, Intel Xeon).", "r²SCAN relaxation of the stack in our DFT code, 20 runs (254 atoms): 151 to 1,017 s each on 16 vCPUs (AMD EPYC, Intel Xeon)."]}